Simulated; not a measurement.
{"formula": "K2FePuO6", "space_group": "Fm-3m", "property": "electric field gradients and quadrupole couplings", "method": {"name": "r²SCAN+U (U = 2.5 eV on Fe and 1 eV on Pu)", "program": "dft", "known_error": "In our tests on 74 crystals, none a known magnet or with a U, 83 quadrupole couplings lay typically 10% from the measured ones, but small ones can be far off, and in four salts with nearly degenerate d orbitals Fe's Mössbauer splittings were mostly 1.6 to 3 times too large."}, "notes": ["The gradients are for atoms at rest. Vzz is the tensor's principal value of largest size. A coupling is the size of eQVzz/h, for the isotope's tabulated quadrupole moment Q (Stone, IAEA, INDC(NDS)-0833, 2021).", "Spin–orbit coupling is left out, which can move the gradients at and beside Pu. In our tests it moved some heavy elements' by next to nothing, and Bi's in Bi₂Se₃ by over half.", "The gradients are those of the magnetic state, whose order, uneven filling of the orbitals or slight distortion can give a site a gradient or an asymmetry that the structure's symmetry forbids. Where it makes a site's atoms differ, the largest is given. An NQR line leaves out the hyperfine field of that order, which would split it.", "The remaining notes are on the crystal's structure and ground state.", "In our tests on oxides, the gap in r²SCAN with a U missed measured ones by 0.5 eV on average, and was about as often too wide as too narrow.", "With spin–orbit coupling a gap in r²SCAN+U is usually too narrow, so it needn't be nearer the real one than the gap without.", "r²SCAN+U can choose the wrong magnetic order, or give one to a crystal that really has none."], "caution": "The crystal's structure or ground state is in some doubt; see the notes after the results.", "structure": {"cell": {"a": 8.064}, "sites": [["K", "8c", 0.25, 0.25, 0.25], ["Fe", "4a", 0, 0, 0], ["Pu", "4b", 0.5, 0.5, 0.5], ["O", "24e", 0.2501, 0, 0]], "relaxed_in": "r²SCAN+U (U = 2.5 eV on Fe and 1 eV on Pu)", "starting_structure": "a calculated one from the Alexandria database"}, "values": {"sites": {"K": {"Vzz_1e21_V_per_m2": 0.0}, "Fe": {"Vzz_1e21_V_per_m2": 0.0}, "Pu": {"Vzz_1e21_V_per_m2": 0.0}, "O": {"Vzz_1e21_V_per_m2": 8.02, "asymmetry": 0.0, "Vzz_axis": "along ⟨100⟩ (along its bonds to Fe and Pu)", "isotope": "17O", "quadrupole_coupling_size_MHz": 4.96, "highest_NQR_line_MHz": 1.49}}}, "ground_state": {"method": "r²SCAN+U", "program": "dft", "energy_above_hull_meV_per_atom": 33, "magnetic_order": "ferromagnetic"}, "notes_on_the_results": {"notes": ["Among the atoms of O, Vzz lies along 3 different directions.", "By Löwdin's projections, O's p orbital along the axis of Vzz holds 1.49 electrons, and the two across it 1.68 each on average. These counts move charge from anions to cations, so they compare only between sites with like neighbours, and to about 0.03 electron. In our tests an imbalance of under 0.2 electron followed the gradient poorly.", "The remaining notes are on the crystal's structure and ground state.", "The ground state's moments on plutonium are the spins alone, without the orbital moments that spin–orbit coupling brings. The real moments on plutonium, and their order, may be quite different, or they may vanish.", "The electrons with a U may settle in several states, and this is the lowest that a search found in this cell."]}, "run_times": {"this_property": ["r²SCAN+U single point with electric field gradients (10 atoms, 7×7×7 k-mesh, spin-polarised): 29 s on 4 vCPUs (Intel Xeon).", "r²SCAN+U single point (10 atoms, 7×7×7 k-mesh, spin-polarised): 28 s on 4 vCPUs (Intel Xeon).", "Together these used 3.8 vCPU-minutes."]}}